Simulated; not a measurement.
{"formula": "CsBe2F5", "space_group": "P4_132", "property": "relaxed structure and formation energy", "method": {"name": "r²SCAN", "program": "our DFT code", "known_error": "On oxides and halides in our tests, it missed measured formation enthalpies by 0.07 eV per atom and volumes by 1% on average. Its competing phases and elements may have used any of our builds. Put on one zero, their energies agreed within 0.13 meV per atom in nine of ten, but about one magnetic run in fifty ended in another state."}, "notes": ["A learned potential took the relaxation's first steps, and DFT finished it. No distortion of lower symmetry was looked for, except any that an order of spins or orbitals brings, so the crystal may be unstable against one.", "The hull is built from a list of measured and predicted phases of these elements, in the same method. Most of those were relaxed by a learned potential and then loosely by DFT, which in a few left the potential's cell as it was.", "A label such as F1 counts that element's sites, in the structure's order.", "The formation energy is relative to bcc Cs, hcp Be and F₂ molecules.", "The gap of a halide in r²SCAN is typically 25 to 35% too narrow, by our tests."], "values": {"formation_energy_eV_per_atom": -3.444, "energy_above_hull_meV_per_atom": 0, "cohesive_energy_eV_per_atom": 5.03, "band_gap_eV": 8.24, "gap_is_direct": true, "least_direct_gap_eV": 8.24, "density_g_per_cm3": 3.32, "volume_Å3_per_atom": 15.37, "magnetic_order": "none", "dimensions_of_bonding": 3, "is_polar": false, "nearest_neighbours_Å": {"Be–F": 1.48, "Cs–F": 3.25}, "neighbours": {"Cs": "12 F (6 at 3.25 and 6 at 3.35 Å)", "Be": "4 F (1 at 1.48 and 3 at 1.57 Å) [BeF₄ tetrahedron, angles 104 to 115°]", "F1": "1 Be at 1.48 Å and 3 Cs at 3.25 Å", "F2": "2 Be at 1.57 Å (127° apart) and 2 Cs at 3.35 Å"}, "shortest_distances_of_other_pairs_Å": {"Be–Be": 2.81, "Cs–Be": 3.69}, "lowest_mixture_of_other_formulas": [{"formula": "CsBeF3", "space_group": "Pnma", "share_of_atoms": 0.625, "formation_energy_eV_per_atom": -3.383, "structure_is_from": "the Materials Project"}, {"formula": "BeF2", "space_group": "P3_121", "share_of_atoms": 0.375, "formation_energy_eV_per_atom": -3.503, "structure_is_from": "the Materials Project"}], "energy_above_that_mixture_meV_per_atom": -16}, "measured": ["Measured at an unlisted temperature: a = 7.936 Å (Acta Crystallographica B 28, 2115, 1972; COD 2107419). The relaxed volume is 1.6% smaller. In the measured cell, the relaxed fractional coordinates put every atom within 0.12 Å of its measured place.", "Measured: volume 15.62 Å³/atom (diffraction)."], "structure": {"cell": {"a": 7.894}, "sites": [["Cs", "4a", 0.375, 0.375, 0.375], ["Be", "8c", 0.1052, 0.1052, 0.1052], ["F", "8c", 0.7532, 0.7532, 0.7532], ["F", "12d", 0.125, 0.0428, 0.2928]], "relaxed_in": "r²SCAN", "before_relaxation": {"source": "a measured one from the Crystallography Open Database", "space_group": "P4_132", "cell": {"a": 7.936}, "sites": [["Cs", "4a", 0.375, 0.375, 0.375], ["Be", "8c", 0.1006, 0.1006, 0.1006], ["F", "8c", 0.759, 0.759, 0.759], ["F", "12d", 0.125, 0.0329, 0.2829]]}}, "notes_on_the_results": {"notes": ["Through its 4 F, Be shares corners with 3 Be (Be–F–Be 127°). That count leaves out Cs.", "An estimate puts this formula's other structure higher. It rests on a stored DFT result in VASP's r²SCAN+rVV10, shifted by a fit to the scale of our DFT code's r²SCAN. Only the shift depends on a structure that a learned potential relaxed. The nearest is in space group C2, and is estimated to lie about 5 meV per atom higher.", "The relaxed crystal is itself among the listed phases, one from the Materials Project, and the Materials Project or the COD lists a sample in its space group.", "No moments survive from a start with parallel spins.", "The band gap is direct, at Γ. The valence bands are as high at a point near k = (0.22, 0.22, 0), to within 0.01 eV. Here k is in the reciprocal axes of the conventional cell."]}, "run_times": {"relaxation_and_ground_state": ["The learned potential PET-MAD, first guess at the structure, which DFT may not use (32 atoms): 23 s on 4 vCPUs (AMD EPYC).", "Our DFT code, r²SCAN single point, 2 runs (32 atoms): 25 s (3×3×3 k-mesh, spin-polarised) and 25 s (5×5×5 k-mesh) on 4 vCPUs (AMD EPYC).", "Our DFT code, r²SCAN relaxation (32 atoms, 3×3×3 k-mesh, 5 steps): 10 s on 16 vCPUs (AMD EPYC).", "Our DFT code, r²SCAN single point with band energies (32 atoms, 3×3×3 k-mesh, bands at 19 k-points): 13 s on 16 vCPUs (AMD EPYC).", "Our DFT code, r²SCAN single point with band energies (32 atoms, 3×3×3 k-mesh, bands at 11 k-points): 25 s on 4 vCPUs (AMD EPYC).", "Together these used 13 vCPU-minutes."]}}